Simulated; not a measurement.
{"formula": "Mn2S3", "space_group": "R-3", "property": "magnetic moments under pressure", "method": {"name": "r²SCAN, from cells of slightly less and more volume with the shape and atoms relaxed, at 0 K", "program": "dft", "known_error": "In our tests of r²SCAN on three strongly magnetic metals, the net moment's fall with pressure was within 12% of the measured one in two of them, but three times too small in YFe₂, and in 29 crystals whose d ln m/d ln V was 1 or more, another meta-GGA found no magnetic order in half, and typically differed by a factor of two in the rest."}, "notes": ["r²SCAN can give V, Cr or Mn moments that are too large, or that the real metal lacks, and may then make it far too soft. In one test, on ten metals in which a third or more of the atoms were of those elements and had at least 1 μB, three bulk moduli were 24 to 43% below the measured ones, and the rest within 18%.", "The remaining notes are on the crystal's structure and ground state.", "Without a U, r²SCAN can turn an insulating sulfide or selenide with moments into a metal, as r²SCAN did GaV₄S₈ in our tests, though most such metals had no gap in HSE06 either.", "r²SCAN can give a metal moments that are too large, or that the real one lacks, and can choose the wrong order.", "r²SCAN's large moments on Mn made several metals' volumes over 5% too large in our tests."], "caution": "The crystal's structure or ground state is in some doubt; see the notes after the results.", "structure": {"cell": {"a": 6.017, "c": 17.621}, "sites": [["Mn", "3a", 0, 0, 0], ["Mn", "3b", 0, 0, 0.5], ["Mn", "6c", 0, 0, 0.1708], ["S", "18f", 0.0167, 0.3432, 0.7573]], "relaxed_in": "r²SCAN", "starting_structure": "a calculated one from the Alexandria database"}, "values": {"log_moment_slope_with_log_volume": 0.32, "hydrostatic_bulk_modulus_GPa": 48.2}, "ground_state": {"method": "r²SCAN", "program": "dft", "energy_above_hull_meV_per_atom": 39, "magnetic_order": "antiferromagnetic"}, "notes_on_the_results": {"notes": ["With 2% less and more volume (steps of 0.02 in ln V), and the shape and atoms relaxed, in the same magnetic order, the pressure changes by +1.00 and −0.92 GPa, which is a bulk modulus of 48.2 GPa. Each 1% of volume changes a by 0.24% and c by 0.53%.", "The integral of the spin density's size, which is 1.65 μB per atom, changes by −0.66% when squeezed and by +0.63% when stretched, so d ln m/d ln V is 0.32.", "The remaining notes are on the crystal's structure and ground state.", "In its magnetic order, a distortion strains the crystal by up to 1.2% and shifts atoms by up to 0.04 Å, which is averaged out in the structure that is given."]}, "run_times": {"this_property": ["r²SCAN relaxation in a fixed cell, 9 runs (20 atoms, 240 k-points, spin-polarised): from 41 s (1 step) to 86 s (5 steps) on 16 vCPUs (AMD EPYC), summing to 10 min."]}}